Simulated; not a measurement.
{"formula": "LiGeSe", "space_group": "R-3m", "property": "band gap", "method": {"name": "HSE06, without phonons or spin–orbit coupling", "program": "dft", "known_error": "In our tests HSE06 closed several narrow gaps, of up to 0.3 eV, and an optical one of 0.75 eV. A zero can also be false where the real crystal has a lower symmetry."}, "notes": ["The calculation keeps the crystal's symmetry, so it could miss a gap that needs orbitals or charges to order, or atoms to pair."], "values": {"band_gap_eV": 0.0}, "structure": {"cell": {"a": 4.226, "c": 26.161}, "sites": [["Li", "6c", 0, 0, 0.1226], ["Ge", "6c", 0, 0, 0.3194], ["Se", "6c", 0, 0, 0.2288]], "relaxed_in": "r²SCAN", "starting_structure": "a calculated one from the Alexandria database"}, "ground_state": {"method": "r²SCAN", "program": "dft", "energy_above_hull_meV_per_atom": 68, "band_gap_eV": 0.0, "magnetic_order": "none"}, "notes_on_the_results": {"notes": ["The bands touch, cross or nearly do, so any gap is under 0.05 eV.", "The band edges aren't followed once the gap has closed, so how far the bands overlap or have crossed is unknown.", "The remaining notes are on the crystal's structure and ground state.", "The crystal's relaxation began in space group C2/m with 6 atoms in the primitive cell, and ended within 0.03 Å of the higher symmetry of space group R-3m."]}, "run_times": {"this_property": ["HSE06 single point (6 atoms, 120 k-points): 25 s on 16 vCPUs (Intel Xeon)."]}}